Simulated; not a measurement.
{"property": "core-level binding energies and their shifts (XPS)", "surface": "hydroxylated monoclinic HfO₂(-111), with 2.3 terminal OH and 2.3 bridging OH per nm²", "species": "What this step leaves on the surface.", "step": "First ligand exchange, on hydroxylated monoclinic HfO₂(-111), with 2.3 terminal OH and 2.3 bridging OH per nm²: Ru(EtCp)₂ binds at O–H and loses EtCp as EtCpH", "equation": "O–H* + Ru(EtCp)₂ → O–Ru(EtCp)* + EtCpH", "notation": "A star marks what is bound to the surface. EtCp is ethylcyclopentadienyl.", "molecules": ["Ru(EtCp)₂, bis(ethylcyclopentadienyl)ruthenium", "EtCpH, 1-ethylcyclopentadiene"], "structure_from": "r²SCAN+rVV10 in our DFT code relaxed it, after a search with a learned potential. In that functional the step's energy is +0.59 eV, where a negative one is downhill. That doesn't show that the step occurs, and the product may have lower forms.", "series": ["Core levels after a step on several surfaces: Ru(EtCp)₂ binds at X–H and loses EtCp as EtCpH, changing the surface", "Core levels after a step on hydroxylated monoclinic HfO₂(-111), with 2.3 terminal OH and 2.3 bridging OH per nm²: M(EtCp)₂ binds at O–H and loses EtCp as EtCpH, changing the central atom M", "Core levels after a step on hydroxylated monoclinic HfO₂(-111), with 2.3 terminal OH and 2.3 bridging OH per nm²: RuL₂ binds at O–H and loses L as HL, changing the ligand L"], "slab": "The slab was cut from the bulk crystal, with 3 trilayers, of which the lowest is held. Water was split on it, at places that were sought with the learned potential PET-MAD and ranked in r²SCAN+rVV10. Its back has the same ending, which is held too. Here its cell has 78 O, 36 Hf, 20 H, Ru and 7 C in all, on 1.31 nm², which makes 0.76 of the added species per nm². A terminal OH can lean over to bridge two Hf at almost no change of energy, so an adsorbate can move it. On the like face of ZrO₂ every OH is bridging.", "definition": "A binding energy is the energy that takes one electron out of that atom's core shell, with the other electrons relaxed and the nuclei held, as in the main line of an X-ray photoelectron spectrum (XPS). It counts from the clean face's vacuum level, with the substrate's own lines held where they are on the clean face, as spectra are aligned in practice. A measured spectrum counts from the sample's Fermi level, and so lies several eV lower, so it's the distances between the lines here, the substrate's included, that compare with one. A shift is this line less the other, so that a positive one is a higher binding energy. Its initial-state part is the change in the depth of the shell's Kohn–Sham level without a hole, and its final-state part is the rest, which is negative where the hole is better screened. Satellites, multiplets and vibrations are left out.", "method": "Plane-wave PAW DFT in VASP 6.6.1, in r²SCAN, HSE06 and PBEsol, all on that one structure, with a cutoff of 450 eV, real-space projectors, Gaussian smearing of 0.05 eV, the Γ point, and the Coulomb kernel cut off across the vacuum. The PAW files are O, Hf_sv_GW, H, Ru and C. Each energy is the difference of two self-consistent total energies, with and without the hole (ΔSCF). The hole is spherical and has no spin, and the rest of the core is frozen. The runs have no spin. The electron leaves the slab. Our own classical correction turns the thin slab, with a hole in every cell, into a thick solid with one hole. It treats the hole as a charge in a layered dielectric (after Komsa and Pasquarello, Phys. Rev. Lett. 110, 095505, 2013), whose permittivity is the slab's own answer to a field in r²SCAN. With a hole the bands' fillings are held, with few or no empty bands, so VASP's warnings of too few bands and of their order are expected. The energy is minimised until a step gains under 3 meV, or for at most 16 steps (twice, if those still gain over 30), in PBEsol from the ground state's orbitals, and then in each other functional from the last one's. That aims at the state which grows out of the ground state, though where the hole pulls an empty level down, electrons can drift into it. Charges are Bader's, from critic2, and count the hole's own. They're only a rough guide to a shift, since a hole makes its atom's basin swell, and the border between two atoms of one element moves easily. So a species' gain of Bader electrons overstates what the hole draws from the slab, most of all where its atom is bonded to the surface. A bond here is a distance within about 0.4 Å of the sum of two covalent radii.", "scale": "The calculation gives only differences, so each functional is made to match one measured line of each element, which no shift depends on: Ru 3d5/2 at 280 eV from the Fermi level in ruthenium (as given by the X-Ray Data Booklet), with HSE06 made to match r²SCAN on RuCp2 gas instead; C 1s at 290.84 eV in CH4 gas (as given by Wang and Chong, 2025); Hf 4f7/2 at 14.2 eV from the Fermi level in hafnium (as given by the X-Ray Data Booklet), with HSE06 made to match r²SCAN on HfCl4 gas instead; O 1s at 539.9 eV in H2O gas (as given by Ozaki et al., 2016). ", "known_errors": "Our lab check was on OH, water and small molecules on oxides, half of them on TiO₂. r²SCAN missed 14 measured shifts between two lines of one element in one sample by 0.30 eV on average, or 11% of their mean size (HSE06 by 0.31 eV and PBEsol by 0.29 eV), and by 1.1 at most, and had the right sign in 14 of the 14 of 0.2 eV or more. It missed 4 distances between lines of unlike elements by 0.34 eV on average, or 0.16% (HSE06 by 0.26 eV and PBEsol by 0.53 eV), and by 0.5 at most. That met our own marks. It had no case like this one, with such a species on this sort of substrate, so these values' errors may be larger. A transition metal's own line in a compound is less sure: r²SCAN missed 6 measured shifts of Ti, Cr, Fe and Co between gases by 0.45 eV on average, or 18% (HSE06 by 0.30 eV). The scale of Ru and Hf is set in a metallic crystal, and carries over to other materials less well. On such scales r²SCAN's binding energies of gases were off from measurements by -0.1 to +0.1 eV for Sn, -1.2 to -0.3 eV for Ti, -1.1 to -0.3 eV for Cr, +0.3 to +0.4 eV for Fe and +0.2 to +0.9 eV for Co (at most 0.3%), and no other element was tested. A distance between such a line and another element's has that error too, and shifts between like compounds should be surer. On the molecules by which we chose the PAW files, r²SCAN's shifts differed on average from those of all-electron PySCF, whose whole core relaxes, by 0.34 eV for Ru (5%; 3 molecules; 0.07 eV in the final-state part alone), 0.05 eV for C (1%; 10 molecules; 0.03 eV in the final-state part alone), 0.04 eV for Hf (2%; 3 molecules; 0.25 eV in the final-state part alone) and 0.03 eV for O (2%; 8 molecules; 0.05 eV in the final-state part alone). In tests on a few insulators and semiconductors, a line moved by 0.03 eV on average and 0.16 at most with the holes twice as far apart, at the same coverage (21 holes, in PBEsol); by 0.03 eV on average and 0.10 at most with a thicker slab (9 holes, in PBEsol); by 0.01 eV on average and 0.08 at most with a finer k-mesh (15 holes, in PBEsol); by 0.03 eV on average and 0.13 at most with a cutoff of 600 eV and exact projectors (9 holes, in r²SCAN). Between our thin slabs of one compound, the distance of the substrate's own lines from each other varies by up to about 0.4 eV (0.7 in SrTiO₃). No shift of a surface species from a free molecule was checked against measurements, and such a one also has the error of the face's vacuum level. The lines are for this coverage, and include the field of the species in the other cells. In three PBEsol tests outside metals, a quarter of the coverage moved a line by 0.14 to 0.37 eV, or 14 to 27% of the species' change to the vacuum level. A line also depends on its structure: bonds 0.02 Å shorter moved one molecule's Hf 4f by 0.22 eV.", "not_calculated": "The lines of 1 further sort of atom in or beside the species.", "substrate": {"about": "Its own lines are of a hole on one atom near the clean slab's middle, which is only 5 Å under its outermost atoms, moved by their initial-state shifts to the mean of that element's atoms there.", "binding_energy_eV": {"Hf 4f7/2": {"r²SCAN": 21.33, "HSE06": 21.31, "PBEsol": 20.97}, "O 1s": {"r²SCAN": 535.2, "HSE06": 535.2, "PBEsol": 535.35}}, "standard_deviation_of_those_atoms'_levels_in_r²SCAN_eV": {"Hf": 0.05, "O": 0.21}, "electronic_permittivity_in_the_slab's_middle_in_r²SCAN": 4.5, "change_of_the_vacuum_level_from_the_clean_face's_in_r²SCAN_eV": -0.43}, "lines": [{"line": "Ru 3d5/2", "atom": "Ru1", "which_is": "Ru in C7H9Ru, bonded to 5 C, and to 3 O and Hf of the surface", "atoms_like_it_with_itself": 1, "bond_lengths_ang": {"C": [2.14, 2.14, 2.14, 2.14, 2.15], "surface O": [2.1, 2.19, 2.25], "surface Hf": [2.83]}, "height_over_the_clean_face's_outermost_heavy_atom_ang": 0.2, "binding_energy_eV": {"r²SCAN": 285.78, "HSE06": 285.87, "PBEsol": 285.62}, "shifts": [{"from": "free Ru(EtCp)2's Ru bonded to 10 C", "eV": {"r²SCAN": 0.3, "HSE06": 0.38, "PBEsol": 0.19}, "initial-state_part_in_r²SCAN_eV": 1.25, "final-state_part_in_r²SCAN_eV": -0.95}], "in_r²SCAN": {"bader_charge_without_and_with_the_hole_e": [0.71, 0.54], "species'_gain_of_bader_electrons_with_the_hole": 0.46, "correction_for_the_hole's_images_already_included_eV": 2.66}}, {"line": "C 1s", "atom": "C2", "which_is": "C in C7H9Ru, bonded to H, 2 C and Ru", "atoms_like_it_with_itself": 4, "bond_lengths_ang": {"H": [1.08], "C": [1.42, 1.44], "Ru": [2.14]}, "height_over_the_clean_face's_outermost_heavy_atom_ang": 1.6, "binding_energy_eV": {"r²SCAN": 289.77, "HSE06": 289.89, "PBEsol": 289.82}, "shifts": [{"from": "free Ru(EtCp)2's C bonded to H, 2 C and Ru (the mean of 4 such atoms, at 289.87 eV in r²SCAN)", "eV": {"r²SCAN": -0.1, "HSE06": -0.06, "PBEsol": -0.18}, "initial-state_part_in_r²SCAN_eV": 0.87, "final-state_part_in_r²SCAN_eV": -0.97}], "in_r²SCAN": {"bader_charge_without_and_with_the_hole_e": [-0.12, -1.2], "species'_gain_of_bader_electrons_with_the_hole": 0.28, "range_of_the_like_atoms'_initial-state_shifts_from_this_one_eV": [-0.06, 0.13], "correction_for_the_hole's_images_already_included_eV": 2.67}}, {"line": "C 1s", "atom": "C3", "which_is": "C in C7H9Ru, bonded to 3 C and Ru", "atoms_like_it_with_itself": 1, "bond_lengths_ang": {"C": [1.43, 1.44, 1.5], "Ru": [2.14]}, "height_over_the_clean_face's_outermost_heavy_atom_ang": 2.2, "binding_energy_eV": {"r²SCAN": 290.2, "HSE06": 290.33, "PBEsol": 290.27}, "shifts": [{"from": "free Ru(EtCp)2's C bonded to 3 C and Ru", "eV": {"r²SCAN": 0.24, "HSE06": 0.28, "PBEsol": 0.15}, "initial-state_part_in_r²SCAN_eV": 1.13, "final-state_part_in_r²SCAN_eV": -0.89}], "in_r²SCAN": {"bader_charge_without_and_with_the_hole_e": [-0.1, -1.14], "species'_gain_of_bader_electrons_with_the_hole": 0.29, "correction_for_the_hole's_images_already_included_eV": 2.73}}, {"line": "C 1s", "atom": "C4", "which_is": "C in C7H9Ru, bonded to 3 H and C", "atoms_like_it_with_itself": 1, "bond_lengths_ang": {"H": [1.09, 1.09, 1.09], "C": [1.52]}, "height_over_the_clean_face's_outermost_heavy_atom_ang": 2.2, "binding_energy_eV": {"r²SCAN": 289.83, "HSE06": 289.86, "PBEsol": 289.8}, "shifts": [{"from": "free Ru(EtCp)2's C bonded to 3 H and C", "eV": {"r²SCAN": -0.44, "HSE06": -0.43, "PBEsol": -0.49}, "initial-state_part_in_r²SCAN_eV": 0.39, "final-state_part_in_r²SCAN_eV": -0.83}], "in_r²SCAN": {"bader_charge_without_and_with_the_hole_e": [-0.03, -1.11], "species'_gain_of_bader_electrons_with_the_hole": 0.13, "correction_for_the_hole's_images_already_included_eV": 2.88}}, {"line": "C 1s", "atom": "C5", "which_is": "C in C7H9Ru, bonded to 2 H and 2 C", "atoms_like_it_with_itself": 1, "bond_lengths_ang": {"H": [1.09, 1.1], "C": [1.5, 1.52]}, "height_over_the_clean_face's_outermost_heavy_atom_ang": 2.6, "binding_energy_eV": {"r²SCAN": 290.27, "HSE06": 290.31, "PBEsol": 290.25}, "shifts": [{"from": "free Ru(EtCp)2's C bonded to 2 H and 2 C", "eV": {"r²SCAN": -0.16, "HSE06": -0.15, "PBEsol": -0.22}, "initial-state_part_in_r²SCAN_eV": 0.66, "final-state_part_in_r²SCAN_eV": -0.82}], "in_r²SCAN": {"bader_charge_without_and_with_the_hole_e": [0.05, -1.07], "species'_gain_of_bader_electrons_with_the_hole": 0.17, "correction_for_the_hole's_images_already_included_eV": 2.89}}, {"line": "Hf 4f7/2", "atom": "Hf6", "which_is": "surface Hf bonded to 6 O, and to Ru of the species", "atoms_like_it_with_itself": 1, "bond_lengths_ang": {"O": [2.0, 2.05, 2.1, 2.14, 2.2, 2.21], "species Ru": [2.83]}, "height_over_the_clean_face's_outermost_heavy_atom_ang": -1.9, "binding_energy_eV": {"r²SCAN": 20.98, "HSE06": 21.0, "PBEsol": 20.65}, "shifts": [{"from": "the substrate's own line", "eV": {"r²SCAN": -0.35, "HSE06": -0.31, "PBEsol": -0.32}, "initial-state_part_in_r²SCAN_eV": -0.24, "final-state_part_in_r²SCAN_eV": -0.11}], "in_r²SCAN": {"bader_charge_without_and_with_the_hole_e": [2.55, 2.63], "correction_for_the_hole's_images_already_included_eV": 2.41}}, {"line": "O 1s", "atom": "O7", "which_is": "surface O bonded to 3 Hf, and to Ru of the species", "atoms_like_it_with_itself": 2, "bond_lengths_ang": {"Hf": [2.18, 2.21, 2.27], "species Ru": [2.19]}, "height_over_the_clean_face's_outermost_heavy_atom_ang": -1.4, "binding_energy_eV": {"r²SCAN": 535.11, "HSE06": 535.12, "PBEsol": 535.3}, "shifts": [{"from": "the substrate's own line", "eV": {"r²SCAN": -0.1, "HSE06": -0.07, "PBEsol": -0.05}, "initial-state_part_in_r²SCAN_eV": 0.12, "final-state_part_in_r²SCAN_eV": -0.22}], "in_r²SCAN": {"bader_charge_without_and_with_the_hole_e": [-1.31, -0.82], "range_of_the_like_atoms'_initial-state_shifts_from_this_one_eV": [0.0, 0.19], "correction_for_the_hole's_images_already_included_eV": 2.44}}, {"line": "O 1s", "atom": "O8", "which_is": "surface O bonded to 2 Hf, and to Ru of the species", "atoms_like_it_with_itself": 1, "bond_lengths_ang": {"Hf": [2.04, 2.06], "species Ru": [2.1]}, "height_over_the_clean_face's_outermost_heavy_atom_ang": -0.7, "binding_energy_eV": {"r²SCAN": 534.78, "HSE06": 534.76, "PBEsol": 535.0}, "shifts": [{"from": "the substrate's own line", "eV": {"r²SCAN": -0.42, "HSE06": -0.44, "PBEsol": -0.35}, "initial-state_part_in_r²SCAN_eV": -0.26, "final-state_part_in_r²SCAN_eV": -0.16}], "in_r²SCAN": {"bader_charge_without_and_with_the_hole_e": [-1.21, -0.76], "correction_for_the_hole's_images_already_included_eV": 2.47}}, {"line": "O 1s", "atom": "O9", "which_is": "surface O bonded to H and 2 Hf", "atoms_like_it_with_itself": 1, "bond_lengths_ang": {"H": [0.96], "Hf": [2.18, 2.31]}, "height_over_the_clean_face's_outermost_heavy_atom_ang": -0.3, "binding_energy_eV": {"r²SCAN": 536.31, "HSE06": 536.3, "PBEsol": 536.33}, "shifts": [{"from": "the substrate's own line", "eV": {"r²SCAN": 1.1, "HSE06": 1.11, "PBEsol": 0.99}, "initial-state_part_in_r²SCAN_eV": 0.16, "final-state_part_in_r²SCAN_eV": 0.94}], "in_r²SCAN": {"bader_charge_without_and_with_the_hole_e": [-1.31, -0.81], "correction_for_the_hole's_images_already_included_eV": 2.45}}], "agreement_of_the_functionals": {"shifts_whose_sign_they_agree_on": 7, "shifts_whose_sign_they_disagree_on": 0, "other_shifts_within_0.1_eV_of_zero_in_one_or_more": 2, "their_mean_span": "0.10 eV, or 27% of the shifts' mean size"}, "clean_face's_top_atoms'_binding_energies_in_r²SCAN_eV": ["O bonded to H and Hf, 0.0 Å deep: 535.96", "Hf bonded to 7 O, 1.9 Å deep: 21.28", "Hf bonded to 7 O, 2.2 Å deep: 21.59", "O bonded to H and 2 Hf, 0.6 Å deep: 536.22", "O bonded to 3 Hf, 1.3 Å deep: 534.75", "O bonded to 3 Hf, 1.2 Å deep: 535.15", "Hf bonded to 6 O, 1.9 Å deep: 21.52", "O bonded to 4 Hf, 2.8 Å deep: 535.51", "O bonded to 3 Hf, 2.0 Å deep: 534.75", "O bonded to 3 Hf, 1.7 Å deep: 535.11", "O bonded to 3 Hf, 3.2 Å deep: 535.19"], "structure": {"about": "In Å, with z along the outward normal. The atoms with lines are numbered, and the rest of the species and the slab's nearest atoms follow.", "cell_ang": [[11.87, 0.0, 0.0], [-4.945, 11.033, 0.0], [0.0, 0.0, 25.0]], "atoms": ["Ru1 0.00 0.00 0.00", "C2 -0.06 -1.66 1.35", "C3 0.57 0.47 2.01", "C4 2.84 1.60 1.98", "C5 1.37 1.69 2.35", "Hf6 -1.13 -1.53 -2.10", "O7 -1.41 0.60 -1.57", "O8 1.04 1.60 -0.88", "O9 -3.24 -5.32 -0.48", "C 1.07 -0.82 1.66", "C -0.86 0.44 1.90", "C -1.25 -0.89 1.51", "H 2.10 -1.12 1.64", "H 0.91 2.55 1.85", "H 1.27 1.87 3.43", "H 3.35 0.81 2.54", "H 3.35 2.54 2.20", "H 2.96 1.39 0.91", "H -1.53 1.26 2.13", "H -2.25 -1.26 1.38", "H 0.01 -2.69 1.04", "H -3.67 -4.56 -0.08", "O -1.02 -1.70 -4.09", "Hf -0.48 2.55 -1.87", "O -2.37 -2.96 -1.34", "Hf 2.16 0.76 -2.39", "H -2.91 0.32 0.24", "O -0.01 -3.30 -2.07", "O 0.89 -0.87 -1.87", "Hf -4.14 -6.32 -2.19", "O -3.13 -0.99 -2.86", "Hf -3.57 0.96 -2.15", "Hf -1.34 -4.91 -1.73", "O 1.83 -3.42 -0.19", "O -2.12 -6.91 -1.76", "O 0.47 1.74 -3.40", "O -2.35 2.54 -3.00", "O 3.97 0.64 -1.36", "O -2.97 -4.76 -3.09", "O -3.75 0.36 -0.22", "O -6.09 -6.86 -1.78", "O -5.34 -4.51 -2.11", "H 2.68 -3.50 0.25", "H 0.96 -4.94 -0.39", "H -4.63 -1.23 -0.45"]}, "run_times": ["the ground state of a slab in VASP, in PBEsol and then r²SCAN and then HSE06, with its answer to a field (142 atoms): 3,638 s on 16 vCPUs (AMD EPYC).", "a core hole of a slab in VASP, in PBEsol and then r²SCAN and then HSE06, 9 runs (142 atoms): 1,933 to 3,087 s each on 16 vCPUs (AMD EPYC)."]}